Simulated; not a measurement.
{"what": "The passage of one Ni atom through monolayer h-BN with a single B vacancy.", "series": ["Metals through monolayer h-BN with a single B vacancy (the metal changes)", "Ni through monolayer h-BN with a single B vacancy, under biaxial tension (the strain changes)", "Ni through openings in monolayer h-BN (the opening changes)"], "method": "Plane-wave PAW DFT in our DFT code, with a smooth cutoff about 510 eV, Gaussian smearing of 0.01 eV, a dipole correction and a search for lower electronic states at each minimum and top. Structures, and every value that names no other method, are from r²SCAN+rVV10 on Γ alone, at its own lattice constant. The values of HSE06+rVV10, rev-vdW-DF2, RPBE are single points at those structures, and not their own minima or saddles. HSE06's rVV10 has our DFT code's own fitted damping. RPBE has no dispersion. The periodic cell is neutral, with one guest, and the sheet free-standing, with no substrate, metal film or field. Energies are static, with no zero-point or thermal terms, and with collinear spin and no spin–orbit coupling.", "search": "The learned potential PET-MAD-S 1.6 proposed the structures: it dropped the atom on up to ten spots of each face (or of one, where they're alike) and put it at 16 random places in the sheet, all within 2.3 Å of the defect's middle, and relaxed 3 ways through, of which 1 had its minima relaxed in DFT. The minima and tops given here were then relaxed in r²SCAN+rVV10, with every atom free and the cell fixed, the tops by a climbing elastic band. The atom was also dropped into the widest channel in r²SCAN+rVV10 itself. The path is the lowest over all those hops, which may be joined through copies by symmetry. Hops that looked far lower than the highest weren't climbed. No path was tried on which the atom stays behind in place of one of the sheet's, so a lower route may exist.", "lab_check": "The barriers are unchecked, as we found no measured one for a metal's passage through a known opening. Against related measurements, mostly on supported sheets or bulk crystals, r²SCAN+rVV10 missed two of our marks. Taking a top under the free atom's energy plus 0.3 eV as passable, it gave 4 of 5 reported outcomes (3 of them inferred with DFT's help), but not the only one that was blocked, Au at bilayer silica. For K on graphene it gave a binding 46% (0.46 eV) stronger, and a height just over 7% lower, than those on graphite, against marks of 25% and 7%. It met our marks on 6 bond lengths in graphene's holes (1.2% off on average; 4 are EXAFS fits of N-doped carbon powders) and on adatoms' sites and magnetism (5 of 6 right, but not Co's site).", "known_errors": "The search can miss a lower path or minimum. A second one, with other random starts and twice the effort, moved 5 of 58 random cases' barriers by over 0.1 eV: one down by 0.4 eV (53%), and four up by 8 to 14%. Another learned potential led DFT to a barrier over 0.1 eV lower in 2 of 27 (by 4 to 5%), and to such a deeper minimum in 1 of 28 (by 7% of its binding). Cells about twice as large moved 10 barriers by 0.05 eV on average (1.5% of their mean, but 45% of the smallest), and their binding energies by up to 7%, though the cases that depend most on the k-mesh weren't among them. In 4 cases VASP, on the same structures, differed by up to 0.02 eV in the barrier (at most 8%) and up to 0.13 eV in the binding energy (29% of that one).", "definitions": "A minimum counts if the guest has pulled none of the sheet's atoms from its place and lies within 3.1 Å of the defect's axis, or else only where no other was found. A landing is the lowest such one that an atom dropped from that side relaxed into, which can lie within the sheet, or at which the proposed paths stopped at over 0.5 Å from the middle on that side, if the way from there has the same top. A barrier is the path's top over that landing, so it leaves out the energy to get away again afterwards. The binding energy is the free atom's and the empty sheet's, less that of the deepest minimum that counts, which needn't lie on the path. A height is over the sheet's middle plane, as that lies about the atom. The solid metal is fcc Ni.", "empty_sheet": {"cell": "N36B35", "unstrained_lattice_constant_A": 2.499, "faces_are_alike": true, "widest_straight_channel_radius_to_the_nuclei_A": 1.56, "buckling_A": 0.51, "cell_moment_muB": {"r²SCAN+rVV10": 1.0, "HSE06+rVV10": 1.0, "rev-vdW-DF2": 1.0, "RPBE": 1.0}, "highest_filled_and_lowest_empty_level_from_the_upper_vacuum_eV": {"r²SCAN+rVV10": [-6.07, -4.8], "HSE06+rVV10": [-6.62, -4.47]}, "about": "This is the lowest form that was found from starts near the plain cut. One whose atoms have hopped to other sites could be lower.", "largest_move_as_the_opening_relaxed_A": 0.3}, "free_atom_moment_muB": {"r²SCAN+rVV10": 2.0, "HSE06+rVV10": 2.0, "rev-vdW-DF2": 2.0, "RPBE": 2.0}, "outcome": "In r²SCAN+rVV10 the opening holds the atom 7.4 eV more tightly than the perfect sheet does, so getting away costs more than passing.", "energies": {"barrier_from_above_eV": {"r²SCAN+rVV10": 0.83, "HSE06+rVV10": 0.86, "rev-vdW-DF2": 0.86, "RPBE": 0.88}, "binding_energy_eV": {"r²SCAN+rVV10": 8.03, "HSE06+rVV10": 7.56, "rev-vdW-DF2": 8.08, "RPBE": 7.3}, "top_over_the_free_atom_eV": {"r²SCAN+rVV10": -7.2, "HSE06+rVV10": -6.71, "rev-vdW-DF2": -7.22, "RPBE": -6.42}, "deepest_minimum_over_the_solid_metal_eV": {"r²SCAN+rVV10": -3.18}, "top_over_the_solid_metal_eV": {"r²SCAN+rVV10": -2.35}, "deepest_minimum_over_an_adatom_on_the_perfect_sheet_eV": {"r²SCAN+rVV10": -7.37, "HSE06+rVV10": -7.33, "rev-vdW-DF2": -6.97, "RPBE": -6.87}, "top_over_an_adatom_on_the_perfect_sheet_eV": {"r²SCAN+rVV10": -6.54, "HSE06+rVV10": -6.48, "rev-vdW-DF2": -6.11, "RPBE": -5.99}}, "agreement": {"barrier_from_above": "The 4 functionals span 0.05 eV (6% of r²SCAN+rVV10's value), and agree on the sign.", "binding_energy": "The 4 functionals span 0.78 eV (10% of r²SCAN+rVV10's value), and agree on the sign.", "top_over_the_free_atom": "The 4 functionals span 0.80 eV (11% of r²SCAN+rVV10's value), and agree on the sign."}, "rates": {"about": "log₁₀ of the passages a second of an atom at the upper landing, by Arrhenius's law with an assumed, and not calculated, attempt frequency of 10¹³ per second. It leaves out getting away on the far side, and the atom's leaving by easier ways.", "at_100_C": {"r²SCAN+rVV10": 1.8, "HSE06+rVV10": 1.4, "rev-vdW-DF2": 1.4, "RPBE": 1.1, "spread_in_decades": 0.7}, "at_400_C": {"r²SCAN+rVV10": 6.8, "HSE06+rVV10": 6.6, "rev-vdW-DF2": 6.6, "RPBE": 6.4, "spread_in_decades": 0.4}}, "landing_from_above": {"height_A": 0.96, "nearest_neighbours_A": {"N": [1.75, 1.78, 1.78]}, "guest_hirshfeld_moment_muB": 0.78, "guest_bader_charge_e": 1.05, "largest_move_of_a_sheet_atom_A": 0.97, "cell_moment_muB": {"r²SCAN+rVV10": 1.0, "HSE06+rVV10": 1.0, "rev-vdW-DF2": 1.0, "RPBE": 1.0}, "highest_filled_and_lowest_empty_level_from_the_upper_vacuum_eV": {"r²SCAN+rVV10": [-5.19, -4.6], "HSE06+rVV10": [-6.07, -4.27]}}, "top_of_the_path": {"height_A": -0.0, "nearest_neighbours_A": {"N": [1.72, 1.72, 1.81]}, "guest_hirshfeld_moment_muB": 0.76, "guest_bader_charge_e": 1.09, "largest_move_of_a_sheet_atom_A": 1.08, "cell_moment_muB": {"r²SCAN+rVV10": 1.0, "HSE06+rVV10": 1.0, "rev-vdW-DF2": 1.0, "RPBE": 1.0}, "highest_filled_and_lowest_empty_level_from_the_upper_vacuum_eV": {"r²SCAN+rVV10": [-5.73, -4.65], "HSE06+rVV10": [-6.55, -3.84]}, "energy_of_bending_the_sheet_alone_eV": 0.82}, "path": {"about": "From above to below, in r²SCAN+rVV10. Energies count from the landing from above, and the images' include the smearing's entropy.", "steps": [{"minimum_eV": 0.0, "height_A": 0.96, "nearest_neighbours_A": {"N": [1.75, 1.78, 1.78]}}, {"hop": "climbed", "top_eV": 0.83, "images_height_A": [0.96, 0.93, 0.74, -0.0, -0.75, -0.92, -0.96], "images_eV": [0.0, 0.05, 0.27, 0.83, 0.27, 0.08, 0.0], "images_cell_moment_muB": [1.0, 1.0, 1.0, 1.0, 1.0, 1.0, 1.0]}, {"minimum_eV": 0.0, "height_A": -0.96, "nearest_neighbours_A": {"N": [1.75, 1.78, 1.78]}}], "crosses_this_far_from_the_axis_A": 0.3}, "structures": {"about": "Cartesian positions in Å, from r²SCAN+rVV10, of the guest and of 24 of the sheet's atoms about its way.", "cell": [[14.996, 0.0, 0.0], [-7.498, 12.987, 0.0], [0.0, 0.0, 14.0]], "empty": ["N 1.34 -0.78 0.00", "B -1.26 2.16 0.10", "N 0.02 1.59 0.26", "N -1.25 3.62 0.09", "B 1.22 -2.18 0.00", "N 2.50 -2.89 0.01", "B 2.50 0.03 0.00", "N 3.75 -0.72 -0.01", "B 1.28 2.18 0.10", "N 2.52 1.46 0.01", "B 0.00 4.34 0.08", "N 1.26 3.63 0.08", "B 3.74 -2.16 0.00", "B 3.76 2.18 0.00", "N -3.76 -0.73 -0.09", "B -3.75 -2.17 -0.08", "N -2.51 -2.91 -0.08", "B -2.50 0.01 -0.10", "N -1.37 -0.81 -0.26", "B -3.75 2.16 0.00", "N -2.50 1.44 0.00", "B 0.00 -4.35 0.00", "B -1.25 -2.20 -0.10", "N -0.01 -2.91 -0.02"], "landing_from_above": ["Ni 0.00 0.01 1.35", "N 1.46 -0.78 0.70", "B -1.28 2.17 0.28", "N 0.00 1.56 0.53", "N -1.26 3.61 0.07", "B 1.29 -2.17 0.37", "N 2.52 -2.89 0.09", "B 2.58 -0.01 0.33", "N 3.79 -0.73 0.03", "B 1.28 2.17 0.28", "N 2.53 1.44 0.24", "B 0.00 4.32 0.02", "N 1.26 3.61 0.07", "B 3.77 -2.17 -0.01", "B 3.76 2.16 0.04", "N -3.79 -0.73 0.02", "B -3.77 -2.17 -0.01", "N -2.52 -2.89 0.09", "B -2.58 -0.01 0.32", "N -1.46 -0.79 0.70", "B -3.76 2.16 0.03", "N -2.52 1.44 0.24", "B 0.00 -4.30 0.13", "B -1.29 -2.17 0.37", "N 0.00 -2.86 0.33"], "top_of_the_path": ["Ni 0.29 0.17 -0.01", "N 1.40 -0.86 0.81", "B -1.30 2.25 -0.59", "N -0.05 1.65 -0.82", "N -1.28 3.68 -0.43", "B 1.30 -2.26 0.59", "N 2.54 -2.95 0.43", "B 2.53 -0.06 0.39", "N 3.78 -0.75 0.31", "B 1.22 2.22 -0.39", "N 2.41 1.39 0.00", "B -0.02 4.37 -0.34", "N 1.25 3.65 -0.31", "B 3.78 -2.20 0.34", "B 3.70 2.13 0.00", "N -3.74 -0.71 -0.12", "B -3.73 -2.15 0.00", "N -2.48 -2.88 0.12", "B -2.48 0.02 -0.20", "N -1.27 -0.74 0.00", "B -3.76 2.17 -0.29", "N -2.51 1.46 -0.41", "B 0.00 -4.34 0.29", "B -1.22 -2.15 0.20", "N 0.01 -2.90 0.41"]}, "run_times": ["relaxation with r²SCAN+rVV10 in our DFT code (2 atoms): 4 s on 8 vCPUs (AMD EPYC).", "starting structures, relaxed by the learned potential PET-MAD-S 1.6 (71 atoms): 75 s on 4 vCPUs (AMD EPYC).", "r²SCAN+rVV10 relaxations in our DFT code, with searches for lower electronic states, 17 runs (71 to 72 atoms): 71 to 280 s each on 16 vCPUs (AMD EPYC).", "a search for resting places and paths, by the learned potential PET-MAD-S 1.6 (72 atoms): 950 s on 8 vCPUs (AMD EPYC).", "r²SCAN+rVV10 climbing elastic band in our DFT code, with a search for lower electronic states at its top, 2 runs (72 atoms): 787 to 794 s each on 16 vCPUs (AMD EPYC, Intel Xeon).", "single points in our DFT code, with searches for lower electronic states, by r²SCAN+rVV10, rev-vdW-DF2, RPBE, 4 runs (1 to 72 atoms): 134 to 164 s each on 16 vCPUs (AMD EPYC).", "HSE06+rVV10 single point in our DFT code, started from r²SCAN+rVV10's, with searches for lower electronic states, 4 runs (1 to 72 atoms): 21 to 33 s each on one H200.", "single points in our DFT code, with searches for lower electronic states, by r²SCAN+rVV10 (71 atoms): 69 s on 16 vCPUs (AMD EPYC).", "r²SCAN+rVV10 relaxation of the solid metal in our DFT code (1 atoms): 9 s on 8 vCPUs (AMD EPYC)."]}